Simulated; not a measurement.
{"formula": "Co2Ta9S6", "space_group": "P-62m", "property": "vacancy", "of": {"defect": "S vacancy", "site": ["S", "3f", 0.7037, 0, 0], "charge": 0}, "method": {"name": "r²SCAN supercell, relaxed in a fixed cell", "program": "dft", "known_error": "In 25 pure metals the vacancy's energy was 0.3 eV from the measured one on average and up to 1.1 eV off; no alloy or metallic compound was checked, and of magnetic compounds only two oxides, whose O vacancies were 0.3 and 0.9 eV too high."}, "notes": ["It is in an antiferromagnetic supercell of 68 atoms that repeats every 10.8 Å.", "In the compound the chemical potential of S is at most its element's, and wherever it is lower, the vacancy costs less by as much.", "An element's sites are numbered in the order in which the structure lists them.", "The values leave out spin–orbit coupling.", "The remaining notes are on the crystal's structure and ground state.", "A measured crystal that otherwise matches it is reported with a distortion to a lower symmetry, which the calculated one lacks.", "r²SCAN can give a metal moments that are too large, or that the real one lacks, and can choose the wrong order."], "caution": "The crystal's structure or ground state is in some doubt; see the notes after the results.", "structure": {"cell": {"a": 10.224, "c": 3.346}, "sites": [["Co", "2c", "1/3", "2/3", 0], ["Ta", "3f", 0.4556, 0, 0], ["Ta", "6k", 0.2002, 0.737, 0.5], ["S", "3f", 0.7037, 0, 0], ["S", "3g", 0.2728, 0, 0.5]], "relaxed_in": "r²SCAN", "starting_structure": "a calculated one from the Materials Project"}, "values": {"formation_energy_with_its_atom_put_in_its_element_eV": 3.11, "the_same_with_no_atom_moved_eV": 3.23, "element_as": "orthorhombic S₈ (space group Fddd)", "change_of_net_moment_muB": 0.0}, "ground_state": {"method": "r²SCAN", "program": "dft", "energy_above_hull_meV_per_atom": 0, "magnetic_order": "antiferromagnetic"}, "notes_on_the_results": {"notes": ["Of the sites that DFT relaxed, the cheapest is S1.", "Relaxing moves the nearest atoms: 5 Ta by 0.02 Å inwards on average.", "A learned potential (PET-OMat) gave DFT its first guesses, and found no other low minimum by pushing the atoms around this vacancy. Also relaxed: another S1, 0.02 eV higher (its largest move is Ta's 0.07 Å); S2, 0.94 eV higher (its largest move is Ta's 0.07 Å); another S2, 0.96 eV higher (its largest move is Ta's 0.07 Å). Part of that comparison is only on the relaxation's coarser k-points.", "The remaining notes are on the crystal's structure and ground state.", "In its magnetic order, a distortion shifts atoms by up to 0.01 Å, which is averaged out in the structure that is given."]}, "run_times": {"this_property": ["The learned potential PET-OMat, relaxations of a supercell with a vacancy (67 atoms, 4 defect positions): 39 s on 16 vCPUs (AMD EPYC).", "r²SCAN relaxation in a fixed cell, 5 runs (16 k-points, spin-polarised): from 1.7 min (68 atoms, 5 steps) to 3.8 min (67 atoms, 6 steps) on 16 vCPUs (AMD EPYC), summing to 14 min.", "r²SCAN single point, 8 runs (spin-polarised): from 53 s (34 atoms, 32 k-points) to 10 min (67 atoms, 144 k-points) on 16 vCPUs (AMD EPYC), summing to 32 min.", "Together these used 12 vCPU-hours.", "Its runs, timed or not, include those on the perfect crystal, but not any shared ones behind its element's energy."]}}